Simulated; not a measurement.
{"material": "amorphous Si₆₉Zr₂₄B₇ oxide", "nominal_atomic_percent": {"B": 2.36, "O": 66.27, "Si": 23.27, "Zr": 8.09}, "how_its_cells_were_made": "The learned potential PET-MAD-S 1.6 cooled 6 melts of about 99 atoms (starting temperature 4100 to 4500 K) at 110 to 120 K/ps, with its pressure corrected to DFT's, to 45% of their starting temperature, and then to 300 K in a few ps. VASP, in r²SCAN+rVV10 without spin, then relaxed each glass's atoms and volume at 0 K. Springs kept the hot anions from pairing. So fast a quench leaves more disorder than a real glass has, and the composition may really crystallise or unmix.", "cell": "Number 4 of 6. One cell's values scatter about the glass's.", "atoms_in_the_cell": {"B": 4, "O": 68, "Si": 23, "Zr": 8}, "structure": {"method": "A learned potential's quench, last relaxed in r²SCAN+rVV10 by our DFT code.", "cubic_cell_side_angstrom": 11.352, "positions_angstrom": {"B": [[0.14, 9.67, 3.22], [8.55, 9.91, 5.78], [9.74, 8.18, 2.15], [0.91, 0.14, 7.77]], "O": [[6.18, 4.16, 3.85], [0.58, 3.54, 4.57], [5.49, 1.67, 4.7], [2.76, 3.2, 0.04], [7.33, 4.54, 6.48], [4.21, 4.95, 6.98], [3.82, 5.36, 9.8], [10.79, 9.05, 2.24], [9.19, 8.03, 0.92], [5.86, 10.17, 7.26], [10.04, 2.69, 2.75], [3.38, 0.55, 3.65], [1.8, 3.68, 7.66], [6.39, 6.74, 5.57], [1.43, 10.09, 2.97], [6.81, 11.27, 9.41], [8.3, 11.23, 5.5], [9.18, 5.08, 4.64], [5.72, 0.02, 2.51], [11.32, 0.11, 8.75], [9.31, 1.17, 7.52], [9.04, 5.06, 2.08], [0.41, 1.92, 0.1], [6.77, 1.35, 7.15], [10.88, 9.93, 4.42], [1.78, 5.39, 5.97], [2.29, 7.08, 8.16], [5.16, 6.9, 3.1], [9.33, 7.38, 3.21], [2.28, 0.82, 1.41], [4.58, 0.85, 8.43], [9.64, 9.64, 6.74], [7.94, 8.91, 5.24], [5.56, 4.84, 1.42], [9.53, 3.34, 0.23], [1.28, 3.22, 2.17], [11.22, 6.29, 8.42], [8.98, 6.89, 9.9], [7.48, 10.88, 0.58], [0.45, 4.36, 10.34], [5.13, 9.54, 4.76], [6.77, 7.62, 11.25], [9.95, 4.05, 6.94], [0.73, 10.84, 6.59], [0.43, 8.24, 6.21], [4.3, 7.0, 0.59], [6.36, 6.39, 8.18], [3.66, 2.47, 6.6], [0.13, 8.62, 9.04], [1.45, 6.8, 10.63], [3.44, 4.01, 4.81], [4.89, 2.44, 2.31], [10.48, 2.59, 9.27], [3.93, 8.35, 6.71], [2.0, 0.91, 7.99], [0.7, 1.09, 3.52], [5.19, 9.56, 0.62], [9.2, 0.5, 10.17], [8.43, 2.53, 5.42], [7.48, 2.97, 1.85], [0.01, 5.75, 3.15], [2.35, 7.04, 4.11], [8.47, 9.3, 10.02], [7.05, 9.12, 2.47], [4.68, 8.19, 9.69], [3.07, 5.39, 1.99], [8.71, 6.77, 7.02], [3.6, 11.04, 6.33]], "Si": [[6.01, 0.22, 8.08], [10.9, 3.1, 10.8], [6.04, 3.59, 2.33], [8.31, 7.89, 10.95], [9.01, 3.48, 1.76], [0.22, 2.62, 3.33], [7.97, 10.83, 10.42], [11.13, 9.68, 5.98], [1.97, 0.26, 2.91], [9.78, 5.81, 3.31], [1.81, 2.27, 0.88], [8.8, 4.07, 5.83], [6.34, 10.23, 1.58], [3.44, 1.01, 7.28], [2.87, 4.12, 6.46], [5.22, 8.14, 11.19], [10.04, 1.03, 8.92], [4.87, 1.13, 3.31], [4.62, 9.77, 6.25], [4.58, 6.07, 1.91], [8.2, 1.23, 6.35], [1.03, 7.29, 9.17], [7.2, 6.21, 6.83]], "Zr": [[9.72, 7.85, 8.34], [4.4, 6.64, 8.43], [0.08, 4.31, 8.18], [1.82, 5.11, 3.76], [6.4, 8.16, 4.12], [2.56, 5.22, 11.21], [2.21, 7.38, 5.99], [5.38, 3.51, 5.49]]}}, "density": {"method": "The volume that VASP's r²SCAN+rVV10 gave after the learned potential's quench.", "known_error": "It was 4% from the measured density (root mean square) in 45 oxide glasses and dense films.", "g_per_cm3": 2.85}, "thermal_conductivity": {"method": "Calculated by the harmonic theory of Allen and Feldman, in r²SCAN+rVV10 without spin, by our plane-wave PAW DFT code. That relaxed the cell's atoms again at its volume, to 0.003 eV/Å, and found its force constants by perturbation theory, at 500 eV and Γ. They were interpolated to 4×4×4 wavevectors, with the long-ranged forces of the Born charges. A mode's diffusivity sums its couplings to the others by the heat flux, and we gave that sum's delta function a Gaussian's standard deviation of 1.4 meV, which is four spacings of the lower half of the modes. The modes have Bose–Einstein statistics, and the structure is frozen at every temperature. Anharmonicity, the long free paths of sound waves, any electrons' heat and a film's interfaces are left out.", "known_error": "It usually reads low, and it failed its check on films. For about 55 bulk oxide glasses at room temperature, it gave a median 0.8 of the measured value, and 0.65 to 1.1 for eight in ten. About a quarter of those were measured as diffusivities, which we multiplied by our own heat capacities. For 19 oxide and nitride films the median was 0.8 too, but that range was 0.5 to 1.6, and it predicted the changes between one laboratory's films no better than assuming none. In–Zn and In–Ga–Zn oxides read 0.45 to 0.75, and no oxide of Hf or Zr could be checked. Other temperatures are nearly unchecked, and the cold values can be much lower still, as Si₃N₄'s was at 100 K.", "at_300_k_w_per_m_k": 0.683, "along_x_y_and_z_at_300_k_w_per_m_k": [0.732, 0.659, 0.658], "by_temperature_w_per_m_k": {"100 K": 0.369, "150 K": 0.489, "200 K": 0.573, "250 K": 0.635, "300 K": 0.683, "400 K": 0.751, "500 K": 0.794, "600 K": 0.823}}, "dielectric_response": {"method": "Perturbation theory in r²SCAN+rVV10 by our DFT code, on a shifted 2×2×2 mesh, with the ions' part from the harmonic modes at Γ. One soft mode can dominate that part in a cell.", "known_error": "These weren't themselves checked against measurements. In 356 oxide cells both constants were a median 2% above those of a method in VASP, whose static constant erred by about 25% against measured oxides. That one was 1.6 to 1.8 times too high for five of nine films with much La or Zr, and only 0.4 to 0.6 of the four highest measured constants, those of Nb₂O₅, SrTa₂O₆, LaLuO₃ and a bismuth borate.", "electronic_dielectric_constant": 2.59, "static_dielectric_constant": 6.27, "mean_born_charges_e": {"B": 2.39, "O": -1.79, "Si": 3.34, "Zr": 4.42}}, "run_times": ["r²SCAN+rVV10 relaxation, perturbation theory with a field and Allen–Feldman sums in our DFT code (103 atoms): 526 s on 16 vCPUs (AMD EPYC)."]}